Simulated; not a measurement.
{"formula": "BiPtSe", "space_group": "P2_13", "property": "plasma frequency and Fermi velocity", "method": {"name": "r²SCAN", "program": "The DFT code and BoltzTraP2 26.3.1", "known_error": "In our tests on 28 metals, its plasma frequencies missed the measured ones by 13% in the median and were mostly too high, most of all in the magnets Fe and FeSn, at 1.7 and 2.6 times the measured."}, "notes": ["BoltzTraP2 interpolated the bands from 121 irreducible k-points. The sums over the Fermi surface are at 300 K, without spin–orbit coupling. The plasma frequency is Drude's, unscreened. All electrons are taken to have one mean free path λ, which isn't calculated. Correlations that make electrons heavier are left out."], "structure": {"cell": {"a": 6.505}, "sites": [["Bi", "4a", 0.3716, 0.3716, 0.3716], ["Pt", "4a", 0.0104, 0.0104, 0.0104], ["Se", "4a", 0.6201, 0.6201, 0.6201]], "relaxed_in": "r²SCAN", "starting_structure": "a calculated one from the Materials Project"}, "values": {"plasma_frequency_eV": 3.43, "rms_fermi_velocity_1e5_m_per_s": 4.68, "resistivity_times_mean_free_path_1e-16_ohm_m2": 21.3}, "ground_state": {"method": "r²SCAN", "program": "dft", "energy_above_hull_meV_per_atom": 0, "magnetic_order": "none"}, "notes_on_the_results": {"notes": ["On their own k-mesh, these sums have 0.47 states per eV and atom at the Fermi level."]}, "run_times": {"this_property": ["r²SCAN single point with band energies (12 atoms, 250 k-points, bands at 22 k-points): 28 s on 4 vCPUs (AMD EPYC).", "r²SCAN single point with band energies, 4 runs (12 atoms, 250 k-points): from 14 s (bands at 48 k-points) to 46 s (bands at 320 k-points) on 16 vCPUs (AMD EPYC), summing to 2.0 min.", "BoltzTraP2, band interpolation and Boltzmann transport, 3 runs (12 atoms, 4 bands): from 3 s (22 irreducible k-points) to 3 s (121 irreducible k-points) on 4 vCPUs (Intel Xeon), summing to 9 s.", "Together these used 35 vCPU-minutes."]}}